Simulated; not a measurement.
{"formula": "Hf4Ag3Au", "space_group": "P4mm", "property": "electric field gradients and quadrupole couplings", "method": {"name": "r²SCAN", "program": "dft", "known_error": "These runs use's own PAW data, which differ from the ground state's."}, "notes": ["The gradients are for atoms at rest. Vzz is the tensor's principal value of largest size. A coupling is the size of eQVzz/h, for the isotope's tabulated quadrupole moment Q (Stone, IAEA, INDC(NDS)-0833, 2021). A site's number counts its element's sites in the structure's order.", "Spin–orbit coupling is left out, which can move the gradients at and beside Hf and Au. In our tests it moved some heavy elements' by next to nothing, and Bi's in Bi₂Se₃ by over half."], "values": {"sites": {"Hf1": {"Vzz_1e21_V_per_m2": 14.9, "asymmetry": 0.0, "isotope": "177Hf", "quadrupole_coupling_size_MHz": 1215, "highest_NQR_line_MHz": 260}, "Hf2": {"Vzz_1e21_V_per_m2": 12.7, "asymmetry": 0.0, "isotope": "177Hf", "quadrupole_coupling_size_MHz": 1037, "highest_NQR_line_MHz": 222}, "Hf3": {"Vzz_1e21_V_per_m2": 14.0, "asymmetry": 0.55, "isotope": "177Hf", "quadrupole_coupling_size_MHz": 1144, "highest_NQR_line_MHz": 238}, "Ag1": {"Vzz_1e21_V_per_m2": -5.46, "asymmetry": 0.0}, "Ag2": {"Vzz_1e21_V_per_m2": -4.53, "asymmetry": 0.58}, "Au": {"Vzz_1e21_V_per_m2": -15.8, "asymmetry": 0.0, "Vzz_axis": "along c (towards a neighbouring Hf)", "isotope": "197Au", "quadrupole_coupling_size_MHz": 209, "highest_NQR_line_MHz": 104}}}, "structure": {"cell": {"a": 4.868, "c": 6.51}, "sites": [["Hf", "1a", 0, 0, 0], ["Hf", "1b", 0.5, 0.5, 0.007], ["Hf", "2c", 0.5, 0, 0.7166], ["Ag", "1a", 0, 0, 0.474], ["Ag", "2c", 0.5, 0, 0.245], ["Au", "1b", 0.5, 0.5, 0.4857]], "relaxed_in": "r²SCAN", "starting_structure": "a guess, made by putting other elements into another crystal's structure, and relaxing or resizing it with learned potentials"}, "ground_state": {"method": "r²SCAN", "program": "dft", "energy_above_hull_meV_per_atom": 0, "magnetic_order": "none"}, "notes_on_the_results": {"notes": ["By Löwdin's projections in the DFT code, Au's d orbitals hold 9.56 electrons, and dxy + dx²−y² − (dxz + dyz)/2 − dz² is +0.03, with z along the axis of Vzz. These counts move charge from anions to cations, so they compare only between sites with like neighbours, and to about 0.03 electron. A positive imbalance makes Vzz more positive, but uneven p orbitals, which aren't counted, often outweigh it.", "The gradient at Au is less sure than the known error says. Those of linear gold(I) were 11 to 38% too small, and those of square-planar gold(III) up to 1.9 mm/s off, most of all where the measured one is near zero.", "At Hf1, Hf2, Hf3, Ag1 and Ag2, a coarser mesh of k-points may change the gradient by up to a quarter, or by 0.04 × 10²¹ V/m² where it is small."]}, "run_times": {"this_property": ["r²SCAN single point with electric field gradients (8 atoms, 2,592 k-points): 2.5 min on 4 vCPUs (Intel Xeon).", "r²SCAN single point with electric field gradients on a coarser k-mesh as a check (8 atoms, 1,210 k-points): 50 s on 4 vCPUs (Intel Xeon).", "r²SCAN single point (8 atoms, 588 k-points): 49 s on 4 vCPUs (AMD EPYC).", "Together these used 17 vCPU-minutes."]}}